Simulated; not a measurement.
{"formula": "Ba2TaN3", "space_group": "C2/c", "property": "band gap under pressure", "method": {"name": "r²SCAN, from cells of slightly less and more volume with the shape and atoms relaxed, at 0 K", "program": "dft", "known_error": "In our tests of r²SCAN on nine mostly stiff crystals without moments, the gap's dE/d ln V was on average 1.0 eV from the measured one and its dE/dP 7 meV per GPa, though a soft crystal's error per GPa can be many times that."}, "notes": ["The slopes leave out spin–orbit coupling, which can change them.", "The remaining notes are on the crystal's structure and ground state.", "One of its competing phases is an azide, and r²SCAN makes azides too stable beside N₂. So an azide can seem stable though the real one would release energy by giving off N₂.", "The gap in r²SCAN is typically 20 to 30% too narrow, by our tests."], "caution": "Some of these results are doubtful; see the notes after them.", "structure": {"cell": {"a": 6.171, "b": 11.853, "c": 13.303, "beta": 91.19}, "sites": [["Ba", "8f", 0.2435, 0.1141, 0.4238], ["Ba", "8f", 0.2495, 0.1977, 0.859], ["Ta", "8f", 0.2403, 0.4972, 0.3336], ["N", "4e", 0, 0.0072, 0.25], ["N", "4e", 0, 0.5599, 0.25], ["N", "8f", 0.1911, 0.3428, 0.3713], ["N", "8f", 0.2255, 0.0903, 0.0503]], "relaxed_in": "r²SCAN", "starting_structure": "a calculated one from the Materials Project"}, "values": {"gap_slope_with_pressure_meV_per_GPa": null, "gap_slope_with_log_volume_eV": null, "least_direct_gap_slope_with_log_volume_eV": 0.82, "hydrostatic_bulk_modulus_GPa": 65.3}, "ground_state": {"method": "r²SCAN", "program": "dft", "energy_above_hull_meV_per_atom": 0, "band_gap_eV": 2.38, "band_gap_with_spin_orbit_eV": 2.37, "magnetic_order": "none"}, "notes_on_the_results": {"notes": ["With 2% less and more volume (steps of 0.02 in ln V), and the shape and atoms relaxed, the pressure changes by +1.37 and −1.24 GPa, which is a bulk modulus of 65.3 GPa. Each 1% of volume changes a by 0.37%, b by 0.32% and c by 0.31%, and the angles too.", "The r²SCAN gap changes by −15 meV when squeezed and by −4 meV when stretched. Those make no single slope. The squeezed side alone gives a dE/d ln V of 0.76 eV and the stretched side −0.20, and neither counts as a result.", "The least direct gap changes by −20 meV when squeezed and by +12 meV when stretched, so its dE/d ln V is 0.82 eV and its dE/dP is −12.5 meV per GPa. The two sides differ, so that slope is rough.", "A slope of under 1 eV in the volume is within the method's error, so even its sign is unsure."]}, "run_times": {"this_property": ["r²SCAN relaxation in a fixed cell, 7 runs (24 atoms, 108 k-points): from 26 s (4 steps) to 43 s (6 steps) on 16 vCPUs (AMD EPYC), summing to 4.2 min.", "r²SCAN single point with band energies, 3 runs (24 atoms, 24 k-points): from 10 s (bands at 38 k-points) to 13 s (bands at 40 k-points) on 16 vCPUs (AMD EPYC), summing to 33 s.", "Together these used 75 vCPU-minutes."]}}